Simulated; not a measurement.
{"formula": "TbPO4", "space_group": "P2_1/c", "property": "band gap", "method": {"name": "HSE06, without phonons or spin–orbit coupling", "program": "our DFT code", "known_error": "In our tests on 19 crystals other than halides to which it gave over 6 eV, HSE06 missed the measured gap, mostly an edge of absorption, by 0.65 eV on average, and was usually too narrow."}, "notes": ["Real 4f levels can lie within the gap, and absorb light below it.", "Coordinates of k are in the reciprocal axes of the conventional cell.", "The remaining notes are on the crystal's structure and ground state.", "A real form can lie above another if it is made at high pressure or temperature. DFT can also misrank two forms, as r²SCAN puts rutile above anatase, and hcp Co above bcc.", "Tb is calculated as trivalent, with its 4f electrons held in the core, so their moment and levels are left out. Its PAW file is pslibrary's, regenerated with an added f projector that was set by agreement with VASP."], "values": {"band_gap_eV": 7.77, "gap_type": "indirect", "valence_top_at": "zone-boundary point k = (0.5, 0, 0)", "conduction_bottom_at": "Γ", "least_direct_gap_eV": 7.8, "least_direct_gap_at": "Γ"}, "structure": {"cell": {"a": 6.286, "b": 6.796, "c": 7.929, "beta": 126.08}, "sites": [["Tb", "4e", 0.1871, 0.1533, 0.282], ["P", "4e", 0.3111, 0.6607, 0.1982], ["O", "4e", 0.1196, 0.6626, 0.6154], ["O", "4e", 0.1826, 0.5016, 0.2487], ["O", "4e", 0.344, 0.6001, 0.0279], ["O", "4e", 0.4056, 0.2092, 0.1188]], "relaxed_in": "r²SCAN", "starting_structure": "a calculated one from the Materials Project"}, "ground_state": {"method": "r²SCAN", "program": "our DFT code", "energy_above_hull_meV_per_atom": 29, "band_gap_eV": 6.59, "magnetic_order_without_4f_moments": "none"}, "notes_on_the_results": {"notes": ["The remaining notes are on the crystal's structure and ground state.", "The crystal lies 29 meV per atom above another structure of this formula, a measured one (COD 9001655) in space group I4_1/amd.", "Tb's filled 4f level can really lie above the anions' bands, and narrow the gap greatly. Tb₂O₃'s measured optical gap is 3.8 eV (quoted by Gillen et al., arXiv:1208.0503), while in our test HSE06 gave 5.1 with Tb's 4f shell frozen."]}, "run_times": {"this_property": ["Our DFT code, HSE06 single point with band energies (24 atoms, 3×3×3 k-mesh, bands at 8 k-points): 1.9 min on 16 vCPUs (AMD EPYC 9R45)."]}}